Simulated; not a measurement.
{"formula": "CsK2Ho(PO4)2", "space_group": "P-3m1", "property": "dielectric response", "method": {"name": "r²SCAN perturbation theory, at 0 K", "program": "our DFT code", "known_error": "In our tests against measurements, in r²SCAN, electronic permittivities of main-group and closed-shell compounds were typically 4% too high (65 crystals), and static ones under 20 were 4% off (85, mostly measured at room temperature); in oxides with 4f in the core, three electronic ones were within 7% and four static ones under 30 were 1 to 22% off."}, "notes": ["The indices and the reflectance, at normal incidence, hold well below the gap and above the vibrations, and the polarisability is by Clausius and Mossotti's relation. A single permittivity is a mean over directions, and the single index and the reflectance follow from the mean electronic permittivity. The principal indices are listed lowest first, and the birefringence is their spread.", "Tensors have x along a and y in the plane of a and b, and a Born tensor is that of the atom at its site's listed position, with a row for each direction of the field. An element's sites are numbered in the structure's order.", "The listed frequencies are harmonic, at Γ and transverse, with each degenerate set given once. Stability away from Γ wasn't calculated.", "The remaining notes are on the crystal's structure and ground state.", "Ho is calculated as trivalent, with its 4f electrons held in the core, so their moment and levels are left out. Its PAW file is pslibrary's, regenerated with an added f projector that was set by agreement with VASP.", "The gap in r²SCAN is usually too narrow, but the 4f levels that are left out, above all Pr's and Tb's, can really lie inside a wide gap, and make the real one narrower still."], "values": {"static_permittivity": 8.45, "electronic_permittivity": 2.69, "ionic_permittivity": 5.76, "refractive_index": 1.64, "principal_refractive_indices": [1.628, 1.647, 1.647], "birefringence": 0.019, "reflectance_below_the_gap": 0.059, "electronic_polarisability_Å3_per_formula_unit": 18.9, "static_permittivity_tensor": [[8.69, 0, 0], [0, 8.69, 0], [0, 0, 7.96]], "electronic_permittivity_tensor": [[2.71, 0, 0], [0, 2.71, 0], [0, 0, 2.65]], "born_charges_e": [{"site": "Cs", "mean": 1.35, "tensor": [[1.33, 0, 0], [0, 1.33, 0], [0, 0, 1.39]]}, {"site": "K", "mean": 1.22, "tensor": [[1.21, 0, 0], [0, 1.21, 0], [0, 0, 1.24]]}, {"site": "Ho", "mean": 4.14, "tensor": [[4.24, 0, 0], [0, 4.24, 0], [0, 0, 3.95]]}, {"site": "P", "mean": 3.59, "tensor": [[3.74, 0, 0], [0, 3.74, 0], [0, 0, 3.3]]}, {"site": "O1", "mean": -1.66, "tensor": [[-1.34, 0, 0], [0, -1.34, 0], [0, 0, -2.31]]}, {"site": "O2", "mean": -1.96, "tensor": [[-2.56, 0.75, -0.75], [0.75, -1.7, 0.43], [-0.59, 0.34, -1.63]]}], "infrared_active_frequencies_cm-1": [64, 96, 111, 131, 148, 195, 216, 383, 531, 576, 972, 974, 1102], "permittivity_that_each_adds": [0.6, 0.03, 0.95, 0.38, 0.21, 2.31, 0.6, 0.02, 0.06, 0.05, 0.41, 0.03, 0.1], "other_optical_frequencies_cm-1": [60, 102, 105, 146, 155, 192, 223, 409, 555, 580, 977, 999, 1159], "highest_polar_longitudinal_frequency_cm-1": 1170}, "structure": {"cell": {"a": 5.651, "c": 7.955}, "sites": [["Cs", "1a", 0, 0, 0], ["K", "2d", "1/3", "2/3", 0.254], ["Ho", "1b", 0, 0, 0.5], ["P", "2d", "1/3", "2/3", 0.7313], ["O", "2d", "1/3", "2/3", 0.9214], ["O", "6i", 0.1849, 0.8151, 0.6624]], "relaxed_in": "r²SCAN", "starting_structure": "a measured one from the Crystallography Open Database"}, "ground_state": {"method": "r²SCAN", "program": "our DFT code", "energy_above_hull_meV_per_atom": 0, "magnetic_order_without_4f_moments": "none"}, "notes_on_the_results": {"notes": ["Of the 5.76 that the ions add to the mean permittivity, 2.31 comes from the vibration at 195 cm⁻¹ (kinetic energy 46% O and 43% Ho), 0.95 from that at 111 cm⁻¹ (61% K, 13% Ho and 12% O) and 0.60 from that at 216 cm⁻¹ (56% Ho, 31% O and 12% P). The lowest vibration that adds 0.1 or more is at 64 cm⁻¹ (75% Cs and 14% Ho), and adds 0.60. The polar vibrations' mean frequency, weighted by what each adds and taken over inverse squares, is 131 cm⁻¹.", "The lowest optical vibration's kinetic energy is 75% O and 20% K, and the highest one's 57% O and 43% P.", "The structure's symmetry forbids piezoelectricity."]}, "run_times": {"this_property": ["Our DFT code, r²SCAN DFPT Γ-point phonons, permittivity and Born charges with their ground state (14 atoms, 48 k-points): 2.5 min on 16 vCPUs (AMD EPYC)."]}}